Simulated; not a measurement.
{"series": "Ions by the loss of Br from SiF2BrX, in the gas", "what_changes": "the ligand X", "about": "These values are gathered from the members' own records, and the series may have further members that aren't given here. A pair of members is compared in the methods that have both. The methods disagree on it if two put it in opposite orders, each by more than any stated margin, and it's otherwise too close to tell if one is within that margin. Signs are counted likewise. A percentage is null where the mean size is within the margin. Agreement between methods doesn't show that they're right.", "quantities": [{"quantity": "the threshold at 0 K of dissociative attachment, with the electron on what is lost, in eV", "methods_and_checks": ["A threshold is the least energy that an electron has to bring for the parts at rest, with no barrier or resonance calculated, and a negative one means that the step gives out energy. Single points in PySCF, in a triple-zeta basis with diffuse functions (quadruple zeta for CCSD(T)), on ωB97X-D3(BJ) structures, with a shared spin–orbit shift and, unless the value is vertical, zero-point energy. A member may never have been made. Each ion has the lowest form that any start reached. Other isomers weren't searched for, and may lie lower. Thresholds of attachment aren't checked against measurements."], "members": [{"member": "e⁻ + SiHF2Br → SiHF2 + Br⁻ (X = H)", "ωB97M-V": 0.98, "PBE0-D3(BJ)": 0.88, "r²SCAN-D4": 0.84, "B2GP-PLYP-D3(BJ)": 0.92, "CCSD(T)": 0.96}, {"member": "e⁻ + SiF2ClBr → SiF2Cl + Br⁻ (X = Cl)", "ωB97M-V": 0.91, "PBE0-D3(BJ)": 0.8, "r²SCAN-D4": 0.74, "B2GP-PLYP-D3(BJ)": 0.85, "CCSD(T)": 0.89}, {"member": "e⁻ + SiF2BrI → SiF2I + Br⁻ (X = I)", "ωB97M-V": 0.77, "PBE0-D3(BJ)": 0.67, "r²SCAN-D4": 0.61, "B2GP-PLYP-D3(BJ)": 0.72, "CCSD(T)": 0.75}], "agreement": {"margin": 0.05, "all methods": {"on_each_member's_sign": {"agree": 3, "disagree": 0}, "on_each_pair's_order": {"agree": 3, "disagree": 0}}, "PBE0-D3(BJ) against ωB97M-V": {"on_each_member's_sign": {"agree": 3, "disagree": 0}, "on_each_pair's_order": {"agree": 3, "disagree": 0}, "mean_difference": -0.103, "mean_absolute_difference_as_percent_of_the_mean_size": 11.7, "mean_absolute_difference_in_changes_between_members_as_percent_of_their_mean_size": 4.8}, "r²SCAN-D4 against ωB97M-V": {"on_each_member's_sign": {"agree": 3, "disagree": 0}, "on_each_pair's_order": {"agree": 3, "disagree": 0}, "mean_difference": -0.157, "mean_absolute_difference_as_percent_of_the_mean_size": 17.7, "mean_absolute_difference_in_changes_between_members_as_percent_of_their_mean_size": 14.3}, "B2GP-PLYP-D3(BJ) against ωB97M-V": {"on_each_member's_sign": {"agree": 3, "disagree": 0}, "on_each_pair's_order": {"agree": 3, "disagree": 0}, "mean_difference": -0.0567, "mean_absolute_difference_as_percent_of_the_mean_size": 6.4, "mean_absolute_difference_in_changes_between_members_as_percent_of_their_mean_size": 4.8}, "CCSD(T) against ωB97M-V": {"on_each_member's_sign": {"agree": 3, "disagree": 0}, "on_each_pair's_order": {"agree": 3, "disagree": 0}, "mean_difference": -0.02, "mean_absolute_difference_as_percent_of_the_mean_size": 2.3, "mean_absolute_difference_in_changes_between_members_as_percent_of_their_mean_size": 0.0}}}, {"quantity": "the threshold at 0 K of dissociative ionisation, in eV", "methods_and_checks": ["A threshold is the least energy that an electron has to bring for the parts at rest, with no barrier or resonance calculated, and a negative one means that the step gives out energy. Single points in PySCF, in a triple-zeta basis with diffuse functions (quadruple zeta for CCSD(T)), on ωB97X-D3(BJ) structures, with a shared spin–orbit shift and, unless the value is vertical, zero-point energy. A member may never have been made. Each ion has the lowest form that any start reached. Other isomers weren't searched for, and may lie lower. The check that follows covers only the members that are marked as within it. On 16 measured thresholds of dissociative ionisation (of halomethanes, three hydrides and three carbonyls), ωB97M-V is off by a mean of 0.25 eV (2.1%), which passes the limit of 3% that was set beforehand, as do its trends."], "members": [{"member": "e⁻ + SiHF2Br → SiHF2⁺ + Br + 2 e⁻ (X = H)", "ωB97M-V": 12.48, "PBE0-D3(BJ)": 12.65, "r²SCAN-D4": 12.7, "B2GP-PLYP-D3(BJ)": 12.52, "CCSD(T)": 12.57}, {"member": "e⁻ + SiF2ClBr → SiF2Cl⁺ + Br + 2 e⁻ (X = Cl)", "ωB97M-V": 12.59, "PBE0-D3(BJ)": 12.73, "r²SCAN-D4": 12.76, "B2GP-PLYP-D3(BJ)": 12.62, "CCSD(T)": 12.67}, {"member": "e⁻ + SiF2BrI → SiF2I⁺ + Br + 2 e⁻ (X = I)", "ωB97M-V": 12.06, "PBE0-D3(BJ)": 12.16, "r²SCAN-D4": 12.19, "B2GP-PLYP-D3(BJ)": 12.04, "CCSD(T)": 12.08}], "agreement": {"margin": 0.05, "all methods": {"on_each_member's_sign": {"agree": 3, "disagree": 0}, "on_each_pair's_order": {"agree": 3, "disagree": 0}}, "PBE0-D3(BJ) against ωB97M-V": {"on_each_member's_sign": {"agree": 3, "disagree": 0}, "on_each_pair's_order": {"agree": 3, "disagree": 0}, "mean_difference": 0.137, "mean_absolute_difference_as_percent_of_the_mean_size": 1.1, "mean_absolute_difference_in_changes_between_members_as_percent_of_their_mean_size": 13.2}, "r²SCAN-D4 against ωB97M-V": {"on_each_member's_sign": {"agree": 3, "disagree": 0}, "on_each_pair's_order": {"agree": 3, "disagree": 0}, "mean_difference": 0.173, "mean_absolute_difference_as_percent_of_the_mean_size": 1.4, "mean_absolute_difference_in_changes_between_members_as_percent_of_their_mean_size": 17.0}, "B2GP-PLYP-D3(BJ) against ωB97M-V": {"on_each_member's_sign": {"agree": 3, "disagree": 0}, "on_each_pair's_order": {"agree": 3, "disagree": 0}, "mean_difference": 0.0167, "mean_absolute_difference_as_percent_of_the_mean_size": 0.2, "mean_absolute_difference_in_changes_between_members_as_percent_of_their_mean_size": 11.3}, "CCSD(T) against ωB97M-V": {"on_each_member's_sign": {"agree": 3, "disagree": 0}, "on_each_pair's_order": {"agree": 3, "disagree": 0}, "mean_difference": 0.0633, "mean_absolute_difference_as_percent_of_the_mean_size": 0.5, "mean_absolute_difference_in_changes_between_members_as_percent_of_their_mean_size": 13.2}}}, {"quantity": "the threshold at 0 K of dissociative attachment, with the electron on what remains, in eV", "methods_and_checks": ["A threshold is the least energy that an electron has to bring for the parts at rest, with no barrier or resonance calculated, and a negative one means that the step gives out energy. Single points in PySCF, in a triple-zeta basis with diffuse functions (quadruple zeta for CCSD(T)), on ωB97X-D3(BJ) structures, with a shared spin–orbit shift and, unless the value is vertical, zero-point energy. A member may never have been made. Each ion has the lowest form that any start reached. Other isomers weren't searched for, and may lie lower. Thresholds of attachment aren't checked against measurements."], "members": [{"member": "e⁻ + SiHF2Br → SiHF2⁻ + Br (X = H)", "ωB97M-V": 2.39, "PBE0-D3(BJ)": 2.53, "r²SCAN-D4": 2.65, "B2GP-PLYP-D3(BJ)": 2.55, "CCSD(T)": 2.51}, {"member": "e⁻ + SiF2ClBr → SiF2Cl⁻ + Br (X = Cl)", "ωB97M-V": 1.38, "PBE0-D3(BJ)": 1.54, "r²SCAN-D4": 1.67, "B2GP-PLYP-D3(BJ)": 1.53, "CCSD(T)": 1.52}, {"member": "e⁻ + SiF2BrI → SiF2I⁻ + Br (X = I)", "ωB97M-V": 0.99, "PBE0-D3(BJ)": 1.17, "r²SCAN-D4": 1.27, "B2GP-PLYP-D3(BJ)": 1.15, "CCSD(T)": 1.13}], "agreement": {"margin": 0.05, "all methods": {"on_each_member's_sign": {"agree": 3, "disagree": 0}, "on_each_pair's_order": {"agree": 3, "disagree": 0}}, "PBE0-D3(BJ) against ωB97M-V": {"on_each_member's_sign": {"agree": 3, "disagree": 0}, "on_each_pair's_order": {"agree": 3, "disagree": 0}, "mean_difference": 0.16, "mean_absolute_difference_as_percent_of_the_mean_size": 10.1, "mean_absolute_difference_in_changes_between_members_as_percent_of_their_mean_size": 2.9}, "r²SCAN-D4 against ωB97M-V": {"on_each_member's_sign": {"agree": 3, "disagree": 0}, "on_each_pair's_order": {"agree": 3, "disagree": 0}, "mean_difference": 0.277, "mean_absolute_difference_as_percent_of_the_mean_size": 17.4, "mean_absolute_difference_in_changes_between_members_as_percent_of_their_mean_size": 2.1}, "B2GP-PLYP-D3(BJ) against ωB97M-V": {"on_each_member's_sign": {"agree": 3, "disagree": 0}, "on_each_pair's_order": {"agree": 3, "disagree": 0}, "mean_difference": 0.157, "mean_absolute_difference_as_percent_of_the_mean_size": 9.9, "mean_absolute_difference_in_changes_between_members_as_percent_of_their_mean_size": 0.7}, "CCSD(T) against ωB97M-V": {"on_each_member's_sign": {"agree": 3, "disagree": 0}, "on_each_pair's_order": {"agree": 3, "disagree": 0}, "mean_difference": 0.133, "mean_absolute_difference_as_percent_of_the_mean_size": 8.4, "mean_absolute_difference_in_changes_between_members_as_percent_of_their_mean_size": 1.4}}}]}